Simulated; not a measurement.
{"formula": "TlMnVCl6", "space_group": "C2", "property": "magnetic ground state among collinear orders", "method": {"name": "r²SCAN+U+rVV10 (U = 1.7 eV on Mn and 1 eV on V)", "program": "dft", "known_error": "On oxides and halides with a U in our tests, it told rightly whether a magnet has a net moment or is an antiferromagnet in 158 of 184, missed measured ordered moments by 0.3 μB on average, and gave an order to 10 of 11 that really have none. Its competing phases and elements may have used any of our builds. Put on one zero, their energies agreed within 0.13 meV per atom in nine of ten, but about one magnetic run in fifty ended in another state."}, "notes": ["The moments are spins alone, and a site's is that within a sphere whose radius is about 0.4 of its atom's shortest bond.", "The values with spin–orbit coupling rest on a further run, with no atom moved and the spins started along c. All the others leave it out.", "In our tests on five chlorides and bromides, the gap in r²SCAN with a U was up to 1.5 eV too narrow.", "With a U, an order of the d orbitals can distort a crystal far more than it really does."], "caution": "Some of these results are doubtful; see the notes after them.", "structure": {"cell": {"a": 6.426, "b": 11.11, "c": 6.842, "beta": 90.6}, "sites": [["Tl", "2a", 0, 0, 0], ["Mn", "2b", 0, 0.332, 0.5], ["V", "2b", 0, 0.667, 0.5], ["Cl", "4c", 0.1221, 0.5066, 0.7072], ["Cl", "4c", 0.1755, 0.8079, 0.7052], ["Cl", "4c", 0.1972, 0.1804, 0.7036]], "relaxed_in": "r²SCAN+U+rVV10 (U = 1.7 eV on Mn and 1 eV on V)", "starting_structure": "a calculated one from the Alexandria database"}, "values": {"magnetic_order": "ferromagnetic", "kind_of_order_is_decided_in_this_method": false, "net_moment_μB_per_formula_unit": 7.0, "magnetisation_T": 0.33, "site_moments_μB": {"Mn": 4.48, "V": 1.77}, "with_spin_orbit": {"sizes_of_spin_moments_μB": {"Mn": 4.48, "V": 1.77}, "net_spin_moment_μB_per_formula_unit": 7.0}, "without_it_on_the_same_k_points": {"sizes_of_spin_moments_μB": {"Mn": 4.48, "V": 1.77}, "net_spin_moment_μB_per_formula_unit": 7.0}, "list_of_orders": [{"order": "parallel spins", "energy_meV_per_magnetic_atom": 0}, {"order": "spins opposed in none of the Mn–V pairs at 3.70 Å, none at 3.72 Å, all of the Mn–Mn pairs at 6.84 Å and none of the Mn–V pairs at 7.39 Å", "energy_meV_per_magnetic_atom": 0.1}, {"order": "spins opposed in half of the Mn–V pairs at 3.70 Å, none at 3.72 Å, all of the Mn–Mn pairs at 6.84 Å and all of the Mn–V pairs at 7.39 Å", "energy_meV_per_magnetic_atom": 1.7}, {"order": "spins opposed in all of the Mn–V pairs at 3.70 Å, none at 3.72 Å, all of the Mn–Mn pairs at 6.84 Å and none of the Mn–V pairs at 7.39 Å", "energy_meV_per_magnetic_atom": 3.5}, {"order": "Mn opposed to V (spins opposed in all of the Mn–V pairs at 3.70 Å, all at 3.72 Å, none of the Mn–Mn pairs at 6.84 Å and all of the Mn–V pairs at 7.39 Å)", "energy_meV_per_magnetic_atom": 6.1}]}, "ground_state": {"method": "r²SCAN+U+rVV10", "program": "dft", "energy_above_hull_meV_per_atom": 28}, "notes_on_the_results": {"notes": ["By their coarse meshes of k-points, the list's energies can be several meV off.", "The crystal's relaxation began in space group P312 with 9 atoms in the primitive cell, and didn't keep that symmetry.", "The magnetic order is undecided, since the lowest states are too close to rank with confidence. One of them has opposed spins and no net moment, and the values are for another.", "This is the lowest state found from 13 collinear starts. The list's distances and energies, per Mn or V atom, are from rougher runs with fewer k-points, on the structure relaxed from parallel spins. With the full k-points, and relaxed only where that promised a gain, the best other state lies 0.1 meV per Mn or V atom higher. The gap depends on the order: in r²SCAN+U+rVV10 and on the same k-points, another state, with opposed spins and no net moment, has a gap that is 0.20 eV wider. The list leaves out further states, from +1.7 up.", "The electrons with a U may settle in several states, and this is the lowest that a search found in this cell. The orbitals with a U have less symmetry than the starting structure, and the atoms were free to follow. A run that starts from free atoms' orbitals, with high parallel spins, ends instead in a metal. That lies 38 meV per atom above the lowest state that a search of the orbitals finds, with both on a starting guess that a learned potential had relaxed and DFT hadn't."]}}